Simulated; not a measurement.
{"formula": "K2LiGaBi2", "space_group": "Ibam", "property": "spin–orbit splittings at the band edges", "method": {"name": "r²SCAN with spin–orbit coupling", "program": "dft", "known_error": "In our tests on 11 semiconductors with no atom heavier than tellurium, r²SCAN's split-off energies were typically 5% under the measured ones (in Carrier and Wei, arXiv:cond-mat/0403409), while its gaps are usually too narrow, and its spin splittings have had only one test against measurement (Sakano et al., arXiv:1205.3005)."}, "notes": ["The bands, and so the gap, were made self-consistent with spin–orbit coupling, with no atom moved.", "The remaining notes are on the crystal's structure and ground state.", "Without spin–orbit coupling, the gap in r²SCAN+rVV10 of a compound of Pb, Bi or Po can be far wider than the real one, as it is in PbTe and Bi₂Te₃.", "With spin–orbit coupling a gap in r²SCAN+rVV10 is usually too narrow, so it needn't be nearer the real one than the gap without."], "values": {"r²SCAN_gap_without_the_coupling_eV": 0.37, "r²SCAN_gap_with_the_coupling_eV": 0.0}, "structure": {"cell": {"a": 6.798, "b": 15.937, "c": 6.923}, "sites": [["K", "8j", 0.2397, 0.167, 0], ["Li", "4a", 0, 0, 0.25], ["Ga", "4b", 0.5, 0, 0.25], ["Bi", "8j", 0.2306, 0.4004, 0]], "relaxed_in": "r²SCAN+rVV10", "starting_structure": "a calculated one, made by putting other elements into a structure from the Materials Project or the Crystallography Open Database and relaxing it with the learned potential PET-OMat"}, "ground_state": {"method": "r²SCAN+rVV10", "program": "dft", "energy_above_hull_meV_per_atom": 0, "magnetic_order": "none"}, "notes_on_the_results": {"notes": ["With the coupling any gap is under 0.05 eV in this functional, so there are no band edges to tell of.", "The remaining notes are on the crystal's structure and ground state.", "Spin–orbit coupling takes the ground state's density of states at the Fermi level from 0.00 to 0.07 per eV per atom."]}, "run_times": {"this_property": ["r²SCAN single point, 2 runs (12 atoms): 8 s (32 k-points) and 11 s (120 k-points) on 4 vCPUs (AMD EPYC).", "r²SCAN single point with band energies (12 atoms, 64 k-points, bands at 80 k-points): 8 s on 16 vCPUs (AMD EPYC).", "r²SCAN single point with band energies, 3 runs (12 atoms, 64 k-points): from 8 s (bands at 7 k-points) to 11 s (bands at 16 k-points) on 4 vCPUs (AMD EPYC), summing to 28 s.", "r²SCAN+SOC single point with band energies (12 atoms, 48 k-points, with a search for the band edges over many further k-points): 18 s on 16 vCPUs (AMD EPYC).", "Together these used 10 vCPU-minutes."]}}